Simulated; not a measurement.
{"formula": "Pd9GaSn2", "space_group": "P4/mmm", "property": "plasma frequency and Fermi velocity", "method": {"name": "r²SCAN", "program": "The DFT code and BoltzTraP2 26.3.1", "known_error": "In our tests on 28 metals, its plasma frequencies missed the measured ones by 13% in the median and were mostly too high, most of all in the magnets Fe and FeSn, at 1.7 and 2.6 times the measured."}, "notes": ["BoltzTraP2 interpolated the bands from 1800 irreducible k-points. The sums over the Fermi surface are at 300 K, without spin–orbit coupling. The plasma frequency is Drude's, unscreened. All electrons are taken to have one mean free path λ, which isn't calculated. Correlations that make electrons heavier are left out."], "values": {"plasma_frequency_eV": 3.63, "rms_fermi_velocity_1e5_m_per_s": 3.44, "resistivity_times_mean_free_path_1e-16_ohm_m2": 14.9, "lowest_plasma_frequency_eV": 3.58, "highest_plasma_frequency_eV": 3.65, "resistivity_times_mean_free_path_along_best_axis_1e-16_ohm_m2": 14.9, "resistivity_times_mean_free_path_along_worst_axis_1e-16_ohm_m2": 15.0}, "structure": {"cell": {"a": 3.977, "c": 11.815}, "sites": [["Pd", "1a", 0, 0, 0], ["Pd", "2e", 0, 0.5, 0.5], ["Pd", "2g", 0, 0, 0.3302], ["Pd", "4i", 0, 0.5, 0.1591], ["Ga", "1c", 0.5, 0.5, 0], ["Sn", "2h", 0.5, 0.5, 0.328]], "relaxed_in": "r²SCAN", "starting_structure": "a calculated one from the Alexandria database"}, "ground_state": {"method": "r²SCAN", "program": "dft", "energy_above_hull_meV_per_atom": 26, "magnetic_order": "none"}, "notes_on_the_results": {"notes": ["The plasma frequency is 3.65 eV in the ab plane and 3.58 along c, with a root mean square of 3.63. On their own k-mesh, these sums have 0.66 states per eV and atom at the Fermi level.", "The resistivity times λ is 15.0 × 10⁻¹⁶ Ω m² in the ab plane and 14.9 along c, with a harmonic mean of 14.9."]}, "run_times": {"this_property": ["r²SCAN single point with band energies (12 atoms, 256 k-points, bands at 56 k-points): 25 s on 4 vCPUs (AMD EPYC).", "r²SCAN single point with band energies, 10 runs (12 atoms, 256 k-points): from 13 s (bands at 126 k-points) to 28 s (bands at 320 k-points) on 16 vCPUs (AMD EPYC), summing to 3.5 min.", "BoltzTraP2, band interpolation and Boltzmann transport, 5 runs (12 atoms, 10 bands): from 3 s (56 irreducible k-points) to 25 s (1,800 irreducible k-points) on 4 vCPUs (Intel Xeon), summing to 45 s.", "Together these used 61 vCPU-minutes."]}}